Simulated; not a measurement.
{"material": "amorphous Zr₀.₇Ti₀.₃O₂ on GaP", "family": "amorphous insulators on silicon, germanium and other cubic channels", "design": {"channel": "GaP", "host": "Zr", "guest": "Ti", "share": 0.3, "nitrogen": 0}, "what": "one cell of amorphous Zr₀.₇Ti₀.₃O₂", "formula": "Ti10Zr23O66", "method": "Quenched from the melt with the learned potential PET-MAD, which also gave the vibrations, and relaxed with its cell in r²SCAN (our DFT code). The gap with vibrations is from one snapshot, so its difference from the gap at rest is noisy. A gap is at Γ. It passes over one filled level for every 20 anions, and up to as many empty ones that are spread over fewer than ten atoms. The optical permittivity is from r²SCAN in VASP.", "check_against_measurements": {"summary": "This method failed its check, against internal photoemission from one group on 12 channels and photoemission from seven groups on silicon. Between channels, a change in the insulator's conduction edge over the channel's valence edge was 0.68 eV off (root mean square), where 0.5 was allowed and predicting no change gives 0.70. A change of insulator was 0.69 eV off for electrons, against 0.64, and 0.87 for holes, against 0.92. Without silica, both were about twice as far off as predicting no change. Against internal photoemission, the conduction edges of insulators other than silica lay 0.5 eV too low on silicon, on average, and 0.5 eV too high on germanium. Barriers for holes were 0.7 eV too high on average, and Al₂O₃'s and HfO₂'s on silicon 0.9 to 2.3 eV too high. Nine of the alloy channels weren't compared, SiGe among them. The channel's gap, which the barrier for electrons subtracts, is unchecked, as are the density, the permittivity and the bonds.", "properties": {}}, "caveats": ["By our own rule, a cell is partly crystallised if its cations' strongest Bragg peak is over half a perfect crystal's. Glassy ones have 0.15 to 0.4 of it, and some lie between.", "The hybrid's gaps of these glasses can miss those of real films by about 2 eV either way. Silica's is 9.9 eV against a measured 8.9 (Afanas'ev and Stesmans, 2000)."], "quench_ps": 14.1, "partly_crystallised": false, "density_g_cm3": 4.782, "optical_permittivity_zz": 4.665, "gap_ev": {"r2scan": 3.781, "hse06": 5.012, "dielectric_dependent_pbe0": 5.434, "dielectric_dependent_pbe0_with_vibrations": 5.273}, "cations": {"Ti": {"anions_around": 5.8, "median_bond_angstrom": 1.924}, "Zr": {"anions_around": 6.435, "median_bond_angstrom": 2.128}}, "largest_force_left_ev_angstrom": 0.054, "structure_from_learned_potential": {"lattice_angstrom": [[10.943, 0.0, 0.0], [0.0, 10.943, 0.0], [0.0, 0.0, 10.943]], "sites_fractional": [["O", 0.8721, 0.9878, 0.3652], ["O", 0.3753, 0.5377, 0.8276], ["O", 0.906, 0.1042, 0.688], ["Ti", 0.5019, 0.0656, 0.8897], ["Ti", 0.3819, 0.7253, 0.066], ["O", 0.545, 0.9009, 0.8501], ["Zr", 0.7365, 0.6478, 0.6528], ["Ti", 0.8814, 0.0808, 0.4975], ["O", 0.3158, 0.3041, 0.8216], ["O", 0.0966, 0.9447, 0.968], ["Zr", 0.6374, 0.93, 0.6786], ["O", 0.4417, 0.5783, 0.4735], ["O", 0.5692, 0.5705, 0.68], ["Ti", 0.0266, 0.0135, 0.1195], ["O", 0.632, 0.0232, 0.0178], ["O", 0.2632, 0.7675, 0.5997], ["O", 0.4582, 0.1443, 0.2662], ["Zr", 0.1443, 0.7687, 0.9186], ["O", 0.0862, 0.9388, 0.2514], ["O", 0.0154, 0.3024, 0.5986], ["Zr", 0.2429, 0.1569, 0.9411], ["Zr", 0.6995, 0.8438, 0.9688], ["O", 0.7786, 0.9287, 0.8084], ["O", 0.3442, 0.0748, 0.8077], ["O", 0.0173, 0.3982, 0.1286], ["O", 0.2426, 0.4189, 0.3096], ["O", 0.3141, 0.1012, 0.5365], ["O", 0.5972, 0.47, 0.9289], ["Zr", 0.4304, 0.4094, 0.9677], ["O", 0.7325, 0.7986, 0.5601], ["Zr", 0.952, 0.9893, 0.8378], ["O", 0.6852, 0.7206, 0.8121], ["Ti", 0.6959, 0.6824, 0.2055], ["O", 0.9165, 0.5977, 0.6799], ["Ti", 0.9551, 0.244, 0.7636], ["Zr", 0.1, 0.7144, 0.6168], ["Zr", 0.9083, 0.5384, 0.0892], ["O", 0.9253, 0.1403, 0.164], ["O", 0.128, 0.2187, 0.3581], ["Zr", 0.7144, 0.8993, 0.385], ["O", 0.7239, 0.5087, 0.5184], ["O", 0.0765, 0.1496, 0.8454], ["Zr", 0.4902, 0.6986, 0.8055], ["Zr", 0.2362, 0.4575, 0.7361], ["Zr", 0.5114, 0.9947, 0.1772], ["Zr", 0.8524, 0.3729, 0.5381], ["O", 0.7893, 0.7306, 0.3472], ["O", 0.197, 0.7462, 0.095], ["O", 0.5506, 0.09, 0.7095], ["O", 0.6844, 0.0937, 0.2323], ["O", 0.7235, 0.0225, 0.5358], ["O", 0.2637, 0.8825, 0.3912], ["O", 0.3067, 0.6672, 0.3204], ["O", 0.971, 0.4691, 0.4242], ["O", 0.4984, 0.8013, 0.6422], ["O", 0.366, 0.5563, 0.0903], ["Zr", 0.1609, 0.765, 0.277], ["Ti", 0.9219, 0.6185, 0.354], ["O", 0.5199, 0.3298, 0.6193], ["O", 0.0133, 0.6434, 0.2203], ["Zr", 0.3951, 0.1964, 0.6654], ["O", 0.4845, 0.3719, 0.1497], ["O", 0.8557, 0.4675, 0.9236], ["O", 0.5465, 0.3915, 0.3757], ["O", 0.0383, 0.8396, 0.7612], ["O", 0.2702, 0.3142, 0.0435], ["O", 0.8095, 0.344, 0.7227], ["O", 0.8188, 0.2311, 0.4411], ["O", 0.6645, 0.8549, 0.1879], ["O", 0.5486, 0.6299, 0.2421], ["O", 0.1528, 0.1282, 0.1074], ["O", 0.0454, 0.0211, 0.5231], ["O", 0.8438, 0.1877, 0.9075], ["O", 0.0685, 0.3984, 0.8114], ["O", 0.1593, 0.5361, 0.5753], ["O", 0.0359, 0.7214, 0.4375], ["O", 0.8011, 0.5357, 0.2393], ["Ti", 0.9784, 0.5384, 0.8269], ["Zr", 0.1847, 0.0479, 0.4237], ["O", 0.1397, 0.6223, 0.7857], ["O", 0.8724, 0.9623, 0.0225], ["O", 0.328, 0.7649, 0.9006], ["O", 0.7776, 0.6898, 0.0559], ["Zr", 0.1522, 0.3021, 0.1854], ["O", 0.3993, 0.0685, 0.0275], ["Zr", 0.1456, 0.3802, 0.4708], ["Zr", 0.3987, 0.7717, 0.4687], ["Zr", 0.5914, 0.2645, 0.2488], ["Ti", 0.7819, 0.1223, 0.0859], ["O", 0.0053, 0.6431, 0.9622], ["O", 0.7132, 0.2801, 0.088], ["O", 0.5378, 0.7272, 0.9951], ["O", 0.5429, 0.239, 0.9013], ["Ti", 0.5515, 0.4664, 0.5389], ["O", 0.3996, 0.853, 0.1681], ["O", 0.2751, 0.3389, 0.5921], ["Zr", 0.4153, 0.5081, 0.2783], ["Zr", 0.7083, 0.3309, 0.8966], ["O", 0.528, 0.8896, 0.3962]]}, "structure_after_r2scan": {"lattice_angstrom": [[10.514, -0.211, -0.341], [-0.211, 10.998, 0.06], [-0.341, 0.06, 10.925]], "sites_fractional": [["O", 0.9159, 0.022, 0.3991], ["O", 0.3734, 0.5042, 0.832], ["O", 0.8754, 0.13, 0.7057], ["Ti", 0.5155, 0.052, 0.874], ["Ti", 0.399, 0.721, 0.0971], ["O", 0.5574, 0.8965, 0.8371], ["Zr", 0.728, 0.6676, 0.6488], ["Ti", 0.8881, 0.1228, 0.5284], ["O", 0.2635, 0.2617, 0.7856], ["O", 0.1389, 0.9483, 0.9325], ["Zr", 0.6288, 0.9328, 0.649], ["O", 0.4393, 0.5743, 0.4884], ["O", 0.5965, 0.533, 0.714], ["Ti", 0.0393, 0.0068, 0.0863], ["O", 0.6555, 0.0331, 0.0104], ["O", 0.2817, 0.7531, 0.6103], ["O", 0.4765, 0.1378, 0.2726], ["Zr", 0.1624, 0.7573, 0.9111], ["O", 0.0612, 0.9278, 0.2299], ["O", 0.9972, 0.2759, 0.5471], ["Zr", 0.2445, 0.1321, 0.9286], ["Zr", 0.7331, 0.8548, 0.9454], ["O", 0.7909, 0.9196, 0.7706], ["O", 0.3464, 0.0548, 0.7948], ["O", 0.0046, 0.3998, 0.1127], ["O", 0.2318, 0.4069, 0.2931], ["O", 0.2857, 0.1031, 0.5273], ["O", 0.5866, 0.5016, 0.9476], ["Zr", 0.4271, 0.4032, 0.0069], ["O", 0.7643, 0.8163, 0.5541], ["Zr", 0.98, 0.9806, 0.7824], ["O", 0.7114, 0.704, 0.8314], ["Ti", 0.6865, 0.7047, 0.1918], ["O", 0.9119, 0.5976, 0.6652], ["Ti", 0.9159, 0.2522, 0.8129], ["Zr", 0.1052, 0.6957, 0.6109], ["Zr", 0.8923, 0.5403, 0.0784], ["O", 0.9513, 0.1482, 0.1267], ["O", 0.1183, 0.2016, 0.3447], ["Zr", 0.7424, 0.9174, 0.3875], ["O", 0.706, 0.5257, 0.5154], ["O", 0.0449, 0.1474, 0.8758], ["Zr", 0.5149, 0.656, 0.8432], ["Zr", 0.2241, 0.4362, 0.7333], ["Zr", 0.5199, 0.0046, 0.1666], ["Zr", 0.847, 0.3983, 0.5316], ["O", 0.7997, 0.7463, 0.3374], ["O", 0.2069, 0.7503, 0.0925], ["O", 0.5547, 0.0926, 0.7087], ["O", 0.7068, 0.096, 0.2381], ["O", 0.7277, 0.047, 0.5276], ["O", 0.2465, 0.8852, 0.4036], ["O", 0.3053, 0.668, 0.3266], ["O", 0.9664, 0.472, 0.4066], ["O", 0.5409, 0.7532, 0.6507], ["O", 0.3568, 0.5512, 0.1015], ["Zr", 0.1595, 0.7696, 0.269], ["Ti", 0.9174, 0.6221, 0.3402], ["O", 0.5334, 0.3225, 0.6618], ["O", 0.0147, 0.6405, 0.2119], ["Zr", 0.3807, 0.1901, 0.6605], ["O", 0.4959, 0.3777, 0.18], ["O", 0.8317, 0.4782, 0.906], ["O", 0.5213, 0.3767, 0.4054], ["O", 0.0526, 0.8155, 0.746], ["O", 0.2579, 0.3051, 0.0255], ["O", 0.8062, 0.357, 0.7066], ["O", 0.7633, 0.2661, 0.4375], ["O", 0.6595, 0.8734, 0.2158], ["O", 0.5324, 0.6458, 0.2441], ["O", 0.1831, 0.1075, 0.1077], ["O", 0.0389, 0.0244, 0.5969], ["O", 0.7879, 0.2341, 0.9156], ["O", 0.0454, 0.3899, 0.807], ["O", 0.1412, 0.5156, 0.5747], ["O", 0.0416, 0.7232, 0.4317], ["O", 0.7822, 0.5508, 0.2265], ["Ti", 0.9684, 0.5383, 0.8195], ["Zr", 0.137, 0.0306, 0.4333], ["O", 0.1448, 0.6056, 0.7862], ["O", 0.9058, 0.9449, 0.9773], ["O", 0.3523, 0.7349, 0.9158], ["O", 0.8005, 0.7205, 0.0662], ["Zr", 0.1303, 0.2799, 0.1665], ["O", 0.4132, 0.059, 0.0135], ["Zr", 0.1417, 0.3664, 0.4516], ["Zr", 0.4009, 0.7655, 0.4774], ["Zr", 0.617, 0.2623, 0.2887], ["Ti", 0.7774, 0.1614, 0.091], ["O", 0.0068, 0.6391, 0.9548], ["O", 0.726, 0.3023, 0.1389], ["O", 0.5641, 0.74, 0.0269], ["O", 0.5185, 0.2646, 0.9073], ["Ti", 0.539, 0.4553, 0.5535], ["O", 0.4036, 0.8597, 0.1894], ["O", 0.2934, 0.3502, 0.5737], ["Zr", 0.41, 0.5037, 0.2921], ["Zr", 0.6525, 0.3744, 0.8294], ["O", 0.5466, 0.894, 0.4584]]}, "run_times": ["r²SCAN and HSE06 on the channel's crystal in our DFT code (8 atoms): 15 s on 16 vCPUs (AMD EPYC).", "melt, quench and vibrations of the glass with PET-MAD, 6 runs (99 atoms): 1,515 to 1,631 s each on 4 vCPUs (AMD EPYC).", "r²SCAN relaxation of the glass in our DFT code, 6 runs (99 atoms): 95 to 451 s each on 16 vCPUs (AMD EPYC, Intel Xeon).", "levels of the glass in our DFT code, once with HSE06 and twice with dielectric-dependent PBE0, 6 runs (99 atoms): 178 to 382 s each on 16 vCPUs (AMD EPYC, Intel Xeon).", "melt and quench of the insulator on the channel with PET-MAD, 10 runs (220 atoms): 742 to 2,290 s each on 16 vCPUs (AMD EPYC, Intel Xeon).", "r²SCAN relaxation of the stack in our DFT code, 10 runs (220 atoms): 167 to 318 s each on 16 vCPUs (AMD EPYC, Intel Xeon)."]}